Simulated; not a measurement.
{"formula": "Co2Rh5Pt2", "space_group": "C2/m", "property": "Bader charges", "method": {"name": "r²SCAN, with Bader's analysis of the density", "program": "our DFT code", "known_error": "In our tests on over 100 crystals, our DFT code's and VASP's mean charges of an element differed by 0.01 e in the median, and by about 0.3 e at most, in perchlorates, where our DFT code's match a calculation with all the electrons."}, "notes": ["Sites are numbered by element in the order of the structure's list, and are given only where an element's atoms differ by 0.05 e or more.", "A Bader charge is not an oxidation state: in a salt it's usually smaller, and in an alloy it also counts how the atoms share the space.", "Our own script averages the atoms' charges, and gives any maximum of the density on a bond between two like atoms of a non-metal or metalloid to those atoms.", "Electrons between the atoms, as in an electride, count as an atom's unless the density has a maximum there.", "The values leave out spin–orbit coupling.", "The remaining notes are on the crystal's structure and ground state.", "r²SCAN puts the magnetic metals Cr, Fe and Co too low in energy beside many of their compounds, so one that has been made can seem unstable, most of all where that element is among its competing phases.", "r²SCAN can give a metal moments that are too large, or that the real one lacks, and can choose the wrong order."], "values": {"mean_charges_e": {"Co": 0.56, "Rh": -0.04, "Pt": -0.47}, "charges_of_unlike_sites_e": {"Rh1": -0.08, "Rh2": -0.04, "Rh3": -0.01}, "mean_basin_volumes_Å3": {"Co": 10.1, "Rh": 14.0, "Pt": 16.4}}, "structure": {"cell": {"a": 11.292, "b": 3.808, "c": 6.035, "beta": 108.29}, "sites": [["Co", "4i", 0.4436, 0, 0.6672], ["Rh", "2a", 0, 0, 0], ["Rh", "4i", 0.2187, 0, 0.3322], ["Rh", "4i", 0.3365, 0, 0.995], ["Pt", "4i", 0.109, 0, 0.6659]], "relaxed_in": "r²SCAN", "starting_structure": "a calculated one from the Alexandria database"}, "ground_state": {"method": "r²SCAN", "program": "our DFT code", "energy_above_hull_meV_per_atom": 37, "magnetic_order": "ferromagnetic"}, "run_times": {"this_property": ["Our DFT code, r²SCAN single point with Bader charges (9 atoms, 784 k-points, spin-polarised): 74 s on 16 vCPUs (AMD EPYC)."]}}